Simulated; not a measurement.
{"formula": "Li(XeF2)3(AsF6)", "space_group": "P2_1", "property": "orbital make-up of the electronic states", "method": {"name": "r²SCAN+rVV10, with Löwdin's projections of the states", "program": "our DFT code", "known_error": "In our tests on 61 crystals, our DFT code and VASP agreed within 0.05 eV on a centre and 1 point on a share nine times in ten, but another choice of orbitals often changes a share by 10 to 60% of itself, and typically moves a centre by 0.1 eV, or by 0.3 for an early metal's d and 0.7 for a metal's p."}, "notes": ["Our DFT code projects the states on free atoms' orbitals, made orthogonal by Löwdin's method, and our own script averages over energy, so counts and shares are approximate.", "A shell's centre is the mean energy of the middle 80% of its filled states, over all its element's atoms, and its marks are the means around their 10% and 90% points. Its count includes its share of the bonds, so a formally empty shell has one too.", "What a shell has below the lowest energy that is counted, as in the 2s bands of N, O and F, is left out, so its count can be short.", "Energies are from the valence-band top, and states are counted down to −12 eV, or −17 for As 4s. A shell may have gaps between its marks, so its centre is a mean and needn't be a level. Weight in a distant band can pull a mark far out, and the centre too.", "The shares of the highest filled and the lowest empty state are means over any states that are degenerate with them. Those within 0.3 eV can differ, since a flatter band nearby can outweigh that state.", "The rest of the states lies in shells that aren't named, such as most elements' outer s, or in no orbital, as between the atoms. Most metals' empty p shells aren't projected on, so their neighbours' counts and shares take in part of that weight.", "These states are calculated without spin–orbit coupling, which would split Xe 5p.", "The remaining notes are on the crystal's structure and ground state.", "The gap of a halide in r²SCAN+rVV10 is typically 25 to 35% too narrow, by our tests.", "With spin–orbit coupling a gap in r²SCAN+rVV10 is usually too narrow, so it needn't be nearer the real one than the gap without."], "values": {"filled_shells": {"As 4s": {"electrons_per_atom": 0.6, "centre_eV": -8.82, "lower_mark_eV": -8.9, "upper_mark_eV": -8.8}, "As 4p": {"electrons_per_atom": 0.9, "centre_eV": -5.01, "lower_mark_eV": -5.3, "upper_mark_eV": -4.2}, "Xe 5p": {"electrons_per_atom": 4.6, "centre_eV": -1.91, "lower_mark_eV": -5.2, "upper_mark_eV": -0.1}, "F 2p": {"electrons_per_atom": 5.5, "centre_eV": -2.32, "lower_mark_eV": -5.0, "upper_mark_eV": -0.6}}, "shares_within_0.3_eV_of_the_valence_band_top_percent": {"Xe 5p": 54, "F 2p": 45, "the rest": 1}, "shares_within_0.3_eV_of_the_conduction_band_bottom_percent": {"Xe 5p": 59, "F 2p": 32, "the rest": 9}, "shares_of_the_highest_filled_state_percent": {"Xe 5p": 53, "F 2p": 47, "the rest": 1}, "shares_of_the_lowest_empty_state_percent": {"Xe 5p": 59, "F 2p": 31, "the rest": 11}}, "structure": {"cell": {"a": 6.75, "b": 12.984, "c": 6.723, "beta": 94.02}, "sites": [["Li", "2a", 0.1826, 0.0042, 0.2771], ["As", "2a", 0.299, 0.7413, 0.1916], ["Xe", "2a", 0.189, 0.0116, 0.777], ["Xe", "2a", 0.2229, 0.2713, 0.3067], ["Xe", "2a", 0.315, 0.5114, 0.7247], ["F", "2a", 0.0419, 0.7426, 0.1896], ["F", "2a", 0.0717, 0.4733, 0.8653], ["F", "2a", 0.0767, 0.1377, 0.3633], ["F", "2a", 0.0932, 0.9437, 0.5174], ["F", "2a", 0.2825, 0.7427, 0.9323], ["F", "2a", 0.2777, 0.0755, 0.0407], ["F", "2a", 0.2984, 0.8781, 0.1855], ["F", "2a", 0.302, 0.6079, 0.1932], ["F", "2a", 0.3163, 0.7455, 0.4499], ["F", "2a", 0.3617, 0.4027, 0.2582], ["F", "2a", 0.4384, 0.047, 0.414], ["F", "2a", 0.4433, 0.2454, 0.8068]], "relaxed_in": "r²SCAN+rVV10", "starting_structure": "a measured one from the Crystallography Open Database"}, "ground_state": {"method": "r²SCAN+rVV10", "program": "our DFT code", "energy_above_hull_meV_per_atom": 12, "magnetic_order": "none"}, "notes_on_the_results": {"notes": ["The remaining notes are on the crystal's structure and ground state.", "Its volume ends 6% smaller than in the measured structure from which it began. The calculation leaves out thermal and zero-point expansion."]}, "run_times": {"this_property": ["Our DFT code, r²SCAN+rVV10 single point with density of states (34 atoms, 48 k-points, 405-point k-mesh for the density of states): 3.6 min on 16 vCPUs (AMD EPYC)."]}}